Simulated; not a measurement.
{"formula": "Rb4SnSiS6", "space_group": "Cm", "property": "band gap", "method": {"name": "HSE06, without phonons or spin–orbit coupling, but for the values that name the coupling", "program": "dft", "known_error": "In our tests on 150 semiconductors to which it gave 1 to 4 eV, HSE06 missed the measured gap by 0.3 eV on average, and was up to about 1 eV too narrow in ionic ones."}, "notes": ["The change that spin–orbit coupling makes to the gap is from HSE06 made self-consistent with it."], "structure": {"cell": {"a": 13.511, "b": 6.888, "c": 9.667, "beta": 124.96}, "sites": [["Rb", "2a", 0, 0, 0], ["Rb", "2a", 0.1645, 0, 0.729], ["Rb", "2a", 0.3907, 0, 0.5476], ["Rb", "2a", 0.77, 0, 0.1758], ["Sn", "2a", 0.6974, 0, 0.5484], ["Si", "2a", 0.4544, 0, 0.1757], ["S", "2a", 0.2855, 0, 0.135], ["S", "2a", 0.4619, 0, 0.9668], ["S", "2a", 0.6924, 0, 0.7853], ["S", "2a", 0.8842, 0, 0.5864], ["S", "4b", 0.0605, 0.253, 0.3433]], "relaxed_in": "r²SCAN+rVV10", "starting_structure": "a calculated one from the Open Quantum Materials Database"}, "values": {"band_gap_eV": 3.46, "gap_type": "direct", "valence_top_at": "Γ", "conduction_bottom_at": "Γ", "least_direct_gap_eV": 3.46, "band_gap_with_spin_orbit_eV": 3.46, "least_direct_gap_with_spin_orbit_eV": 3.46}, "ground_state": {"method": "r²SCAN+rVV10", "program": "dft", "energy_above_hull_meV_per_atom": 7, "band_gap_eV": 2.76, "band_gap_with_spin_orbit_eV": 2.76, "magnetic_order": "none"}, "notes_on_the_results": {"notes": ["The remaining notes are on the crystal's structure and ground state.", "The crystal's relaxation began in space group P1 with 12 atoms in the primitive cell, and ended within 0.03 Å of the higher symmetry of space group Cm."]}, "run_times": {"this_property": ["HSE06 single point with band energies (12 atoms, 36 k-points, bands at 8 k-points): 61 s on 32 vCPUs (Intel Xeon).", "HSE06 single point (12 atoms, 12 k-points): 15 s on 16 vCPUs (Intel Xeon).", "HSE06+SOC single point (12 atoms, 12 k-points): 91 s on 16 vCPUs (Intel Xeon).", "Together these used 61 vCPU-minutes."]}}